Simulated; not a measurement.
{"formula": "MoO3", "space_group": "P2_1/m", "property": "vacancy", "of": {"defect": "Mo vacancy", "charge": 0}, "method": {"name": "r²SCAN+rVV10 supercell, relaxed in a fixed cell", "program": "dft", "known_error": "In 25 pure metals the vacancy's energy was 0.3 eV from the measured one on average and up to 1.1 eV off, and five vacancies other than O's in compounds with a gap were 0.2 to 1.1 eV too low; no alloy or metallic compound was checked, and of magnetic compounds only two oxides, whose O vacancies were 0.3 and 0.9 eV too high."}, "notes": ["Those differ slightly, which adds to the error of any difference between the runs, and can by itself fail a check.", "It is in a supercell of 96 atoms that repeats every 11.5 Å.", "In the compound the chemical potential of Mo is at most its element's, and wherever it is lower, the vacancy costs less by as much.", "Only the neutral defect was calculated, though in a crystal with a gap a charged one may cost less.", "The remaining notes are on the crystal's structure and ground state.", "The gap in r²SCAN+rVV10 is typically 20 to 30% too narrow, by our tests."], "caution": "Some of these results are doubtful; see the notes after them.", "values": {"formation_energy_with_its_atom_put_in_its_element_eV": 11.73, "element_as": "bcc Mo (space group Im-3m)", "change_of_net_moment_muB": 0.0}, "structure": {"cell": {"a": 3.906, "b": 3.677, "c": 7.076, "beta": 103.56}, "sites": [["Mo", "2e", 0.1672, 0.25, 0.2102], ["O", "2e", 0.2275, 0.25, 0.4517], ["O", "2e", 0.5961, 0.25, 0.1778], ["O", "2e", 0.9438, 0.25, 0.8674]], "relaxed_in": "r²SCAN+rVV10", "starting_structure": "a calculated one from the Materials Project"}, "ground_state": {"method": "r²SCAN+rVV10", "program": "dft", "energy_above_hull_meV_per_atom": 24, "magnetic_order": "none"}, "notes_on_the_results": {"notes": ["With no atom moved, it would take 21.37 eV in a run without spin, and perhaps far less with spin.", "Relaxing moves the nearest atoms: 4 O by between 0.98 Å inwards and 0.06 Å outwards. That counts only the distance from the site, and the whole move is up to 1.47 Å. The distances that shorten by 0.4 Å or more, to under 3.6 Å, are 1 O–O from 2.67 to 1.20 Å, 1 O–O from 2.87 to 1.50 Å, 1 Mo–O from 4.04 to 3.08 Å, 1 O–O from 2.76 to 2.05 Å, 1 Mo–O from 4.07 to 3.44 Å, 1 O–O from 2.76 to 2.28 Å and 4 more, which may include new bonds.", "The crystal's gap in r²SCAN+rVV10 is 2.33 eV, and the vacancy leaves 2.0 empty states in it, about 0.9 eV above the valence band.", "Many real oxides, nitrides and halides trap a hole on one or two anions beside a cation's vacancy, and a functional without exact exchange tends to spread it. So such a vacancy's empty levels may lie much deeper in the gap, and nothing here shows that it is a shallow acceptor.", "A learned potential (PET-OMat) gave DFT its first guess. It also pushed the atoms around this vacancy to look for other minima, and found two low ones. One of those led DFT to the form that counts. Such a search can miss a still lower one. Six further starting structures for DFT had a new bond or two between the vacancy's anions. Those gave no clearly lower form. Also relaxed: the same site from a starting structure with bonded anions, 0.25 eV higher (its largest move is O's 1.50 Å and its shortest new contact is O–O at 1.20 Å); the same site from its first guess, 0.40 eV higher (its largest move is O's 1.94 Å and its shortest new contact is O–O at 1.20 Å); the same site from a starting structure with bonded anions, 3.33 eV higher (its largest move is O's 1.85 Å, its shortest new contact is O–O at 1.20 Å and its highest filled level lies about 1.9 eV above the valence band); the same site from a starting structure with bonded anions, 5.37 eV higher.", "The remaining notes are on the crystal's structure and ground state.", "The crystal lies 24 meV per atom above another structure of this formula, in space group P2_1/c."]}, "run_times": {"this_property": ["The learned potential PET-OMat, relaxations of a supercell with a vacancy (95 atoms, 1 defect position): 2.2 min on 16 vCPUs (Intel Xeon).", "r²SCAN+rVV10 relaxation in a fixed cell, 12 runs (9 k-points): from 67 s (96 atoms, 7 steps) to 5.1 min (95 atoms, spin-polarised, 19 steps) on 16 vCPUs (AMD EPYC), summing to 32 min.", "r²SCAN+rVV10 single point, 21 runs (95 atoms): from 38 s (9 k-points) to 1.9 min (9 k-points, spin-polarised) on 16 vCPUs, summing to 26 min.", "r²SCAN+rVV10 single point, 2 runs (8 atoms): 6 s (108 k-points) and 8 s (192 k-points) on 4 vCPUs (AMD EPYC).", "r²SCAN+rVV10 single point (95 atoms, 9 k-points, spin-polarised): 5.9 min on 16 vCPUs (AMD EPYC).", "Together these used 18 vCPU-hours.", "Its runs, timed or not, include those on the perfect crystal, but not any shared ones behind its element's energy."]}}